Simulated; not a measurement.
{"what": "The passage of one Ni atom through monolayer 1H-MoS₂ with no defect.", "series": ["Metals through monolayer 1H-MoS₂ with no defect (the metal changes)", "Ni through monolayer 1H-MoS₂ with no defect, under biaxial tension (the strain changes)", "Ni through openings in monolayer 1H-MoS₂ (the opening changes)", "Ni through sheets with no defect (the sheet changes)"], "method": "Plane-wave PAW DFT in our DFT code, with a smooth cutoff about 480 eV, Gaussian smearing of 0.01 eV, a dipole correction and a search for lower electronic states at each minimum and top. Structures, and every value that names no other method, are from r²SCAN+rVV10 on Γ alone, at its own lattice constant. The values of HSE06+rVV10, rev-vdW-DF2, RPBE are single points at those structures, and not their own minima or saddles. HSE06's rVV10 has our DFT code's own fitted damping. RPBE has no dispersion. Each value under energies includes the change that r²SCAN+rVV10 gave on a Γ-centred 3×3 k-mesh. The periodic cell is neutral, with one guest, and the sheet free-standing, with no substrate, metal film or field. Energies are static, with no zero-point or thermal terms, and with collinear spin and no spin–orbit coupling.", "search": "The learned potential PET-MAD-S 1.6 proposed the structures: it dropped the atom on up to ten spots of each face (or of one, where they're alike) and put it at 16 random places in the sheet, all within 2.4 Å of the cell's middle, and relaxed 12 ways through, of which 2 had their minima relaxed in DFT. The minima and tops given here were then relaxed in r²SCAN+rVV10, with every atom free and the cell fixed, the tops by a climbing elastic band. The atom was also dropped on any of the usual sites that those lacked in r²SCAN+rVV10 itself. The path is the lowest over all those hops, which may be joined through copies by symmetry. Hops that looked far lower than the highest weren't climbed. No path was tried on which the atom stays behind in place of one of the sheet's, so a lower route may exist.", "lab_check": "The barriers are unchecked, as we found no measured one for a metal's passage through a known opening. Against related measurements, mostly on supported sheets or bulk crystals, r²SCAN+rVV10 missed two of our marks. Taking a top under the free atom's energy plus 0.3 eV as passable, it gave 4 of 5 reported outcomes (3 of them inferred with DFT's help), but not the only one that was blocked, Au at bilayer silica. For K on graphene it gave a binding 46% (0.46 eV) stronger, and a height just over 7% lower, than those on graphite, against marks of 25% and 7%. It met our marks on 6 bond lengths in graphene's holes (1.2% off on average; 4 are EXAFS fits of N-doped carbon powders) and on adatoms' sites and magnetism (5 of 6 right, but not Co's site).", "known_errors": "The search can miss a lower path or minimum. A second one, with other random starts and twice the effort, moved 5 of 58 random cases' barriers by over 0.1 eV: one down by 0.4 eV (53%), and four up by 8 to 14%. Another learned potential led DFT to a barrier over 0.1 eV lower in 2 of 27 (by 4 to 5%), and to such a deeper minimum in 1 of 28 (by 7% of its binding). Cells about twice as large moved 10 barriers by 0.05 eV on average (1.5% of their mean, but 45% of the smallest), and their binding energies by up to 7%, though the cases that depend most on the k-mesh weren't among them. In 4 cases VASP, on the same structures, differed by up to 0.02 eV in the barrier (at most 8%) and up to 0.13 eV in the binding energy (29% of that one).", "definitions": "A minimum counts if the guest has pulled none of the sheet's atoms from its place, or else only where no other was found. A landing is the lowest such one that an atom dropped from that side relaxed into, which can lie within the sheet, or at which the proposed paths stopped at over 2.1 Å from the middle on that side, if the way from there has the same top. A barrier is the path's top over that landing, so it leaves out the energy to get away again afterwards. The binding energy is the free atom's and the empty sheet's, less that of the deepest minimum that counts, which needn't lie on the path. A height is over the sheet's middle plane, as that lies about the atom. The solid metal is fcc Ni.", "empty_sheet": {"cell": "Mo27S54", "unstrained_lattice_constant_A": 3.172, "faces_are_alike": true, "widest_straight_channel_radius_to_the_nuclei_A": 1.83, "cell_moment_muB": {"r²SCAN+rVV10": 0.0, "HSE06+rVV10": 0.0, "rev-vdW-DF2": 0.0, "RPBE": 0.0}, "highest_filled_and_lowest_empty_level_from_the_upper_vacuum_eV": {"r²SCAN+rVV10": [-6.17, -4.39], "HSE06+rVV10": [-6.45, -4.27]}}, "free_atom_moment_muB": {"r²SCAN+rVV10": 2.0, "HSE06+rVV10": 2.0, "rev-vdW-DF2": 2.0, "RPBE": 2.0}, "energies": {"barrier_from_above_eV": {"r²SCAN+rVV10": 3.55, "HSE06+rVV10": 3.45, "rev-vdW-DF2": 3.55, "RPBE": 3.85}, "binding_energy_eV": {"r²SCAN+rVV10": 3.27, "HSE06+rVV10": 2.31, "rev-vdW-DF2": 3.42, "RPBE": 2.65}, "top_over_the_free_atom_eV": {"r²SCAN+rVV10": 0.28, "HSE06+rVV10": 1.14, "rev-vdW-DF2": 0.13, "RPBE": 1.2}, "deepest_minimum_over_the_solid_metal_eV": {"r²SCAN+rVV10": 1.57}, "top_over_the_solid_metal_eV": {"r²SCAN+rVV10": 5.12}}, "agreement": {"barrier_from_above": "The 4 functionals span 0.40 eV (11% of r²SCAN+rVV10's value), and agree on the sign.", "binding_energy": "The 4 functionals span 1.11 eV (34% of r²SCAN+rVV10's value), and agree on the sign.", "top_over_the_free_atom": "The 4 functionals span 1.07 eV (382% of r²SCAN+rVV10's value), and agree on the sign."}, "rates": {"about": "log₁₀ of the passages a second of an atom at the upper landing, by Arrhenius's law with an assumed, and not calculated, attempt frequency of 10¹³ per second. It leaves out getting away on the far side, and the atom's leaving by easier ways.", "at_100_C": {"r²SCAN+rVV10": -34.9, "HSE06+rVV10": -33.6, "rev-vdW-DF2": -34.9, "RPBE": -39.0, "spread_in_decades": 5.4}, "at_400_C": {"r²SCAN+rVV10": -13.6, "HSE06+rVV10": -12.8, "rev-vdW-DF2": -13.6, "RPBE": -15.8, "spread_in_decades": 3.0}}, "landing_from_above": {"height_A": 2.5, "nearest_neighbours_A": {"S": [2.1, 2.1, 2.1], "Mo": [2.52]}, "guest_hirshfeld_moment_muB": 0.0, "guest_bader_charge_e": 0.42, "largest_move_of_a_sheet_atom_A": 0.09, "cell_moment_muB": {"r²SCAN+rVV10": 0.0, "HSE06+rVV10": 0.0, "rev-vdW-DF2": 0.0, "RPBE": 0.0}, "highest_filled_and_lowest_empty_level_from_the_upper_vacuum_eV": {"r²SCAN+rVV10": [-5.76, -4.23], "HSE06+rVV10": [-6.14, -4.12]}}, "top_of_the_path": {"height_A": -0.0, "nearest_neighbours_A": {"Mo": [2.19, 2.19, 2.19], "S": [2.4, 2.4, 2.4, 2.4, 2.4, 2.4]}, "guest_hirshfeld_moment_muB": 0.0, "guest_bader_charge_e": 0.22, "largest_move_of_a_sheet_atom_A": 0.36, "cell_moment_muB": {"r²SCAN+rVV10": 0.0, "HSE06+rVV10": 0.0, "rev-vdW-DF2": 0.0, "RPBE": 0.0}, "highest_filled_and_lowest_empty_level_from_the_upper_vacuum_eV": {"r²SCAN+rVV10": [-5.41, -4.7], "HSE06+rVV10": [-5.71, -4.56]}, "energy_of_bending_the_sheet_alone_eV": 3.21}, "path": {"about": "From above to below, in r²SCAN+rVV10, without the finer mesh. Energies count from the landing from above, and the images' include the smearing's entropy.", "steps": [{"minimum_eV": 0.0, "height_A": 2.5, "nearest_neighbours_A": {"S": [2.1, 2.1, 2.1], "Mo": [2.52]}}, {"hop": "not climbed, as it looked far lower than the highest"}, {"minimum_eV": 0.31, "height_A": 2.12, "nearest_neighbours_A": {"S": [2.05, 2.05, 2.05], "Mo": [2.81, 2.81, 2.81]}}, {"hop": "climbed", "top_eV": 3.58, "images_height_A": [2.12, 1.57, 0.75, -0.0, -0.6, -1.14, -1.69, -2.12], "images_eV": [0.31, 0.94, 2.05, 3.58, 2.3, 1.62, 0.73, 0.31], "images_cell_moment_muB": [0, 0, 0, 0, 0, 0, 0, 0]}, {"minimum_eV": 0.31, "height_A": -2.12, "nearest_neighbours_A": {"S": [2.05, 2.05, 2.05], "Mo": [2.81, 2.81, 2.81]}}, {"hop": "not climbed, as it looked far lower than the highest"}, {"minimum_eV": 0.0, "height_A": -2.5, "nearest_neighbours_A": {"S": [2.1, 2.1, 2.1], "Mo": [2.52]}}], "higher_paths_tops_eV": [4.48]}, "structures": {"about": "Cartesian positions in Å, from r²SCAN+rVV10, of the guest and of 24 of the sheet's atoms about its way.", "cell": [[14.276, 8.242, 0.0], [-14.276, 8.242, 0.0], [0.0, 0.0, 17.0]], "empty": ["Mo 3.17 1.83 0.00", "Mo 0.00 1.83 0.00", "S 1.59 0.92 1.56", "S 1.59 0.92 -1.56", "S 0.00 3.66 1.56", "S 0.00 3.66 -1.56", "Mo 1.59 4.58 0.00", "Mo -3.17 -3.66 0.00", "S -1.59 -4.58 1.56", "S -1.59 -4.58 -1.56", "Mo 0.00 -3.66 0.00", "S 1.59 -4.58 -1.56", "Mo -1.59 -0.92 0.00", "S 0.00 -1.83 1.56", "S 0.00 -1.83 -1.56", "Mo 3.17 -3.66 0.00", "Mo 1.59 -0.92 0.00", "S 3.17 -1.83 1.56", "S 3.17 -1.83 -1.56", "S -3.17 -1.83 1.56", "S -3.17 -1.83 -1.56", "Mo -3.17 1.83 0.00", "S -1.59 0.92 1.56", "S -1.59 0.92 -1.56"], "landing_from_above": ["Ni 1.59 -0.91 2.52", "Mo 3.18 1.84 0.01", "Mo -0.01 1.84 0.01", "S 1.59 0.98 1.62", "S 1.59 0.91 -1.54", "S -0.01 3.68 1.56", "S 0.00 3.66 -1.56", "Mo 1.59 4.58 0.00", "Mo -3.17 -3.66 0.00", "S -1.59 -4.59 1.56", "S -1.58 -4.58 -1.56", "Mo 0.00 -3.68 0.01", "S 1.59 -4.58 -1.55", "Mo -1.60 -0.91 0.01", "S -0.05 -1.86 1.62", "S 0.00 -1.83 -1.54", "Mo 3.17 -3.68 0.01", "Mo 1.59 -0.92 0.00", "S 3.23 -1.86 1.62", "S 3.17 -1.83 -1.54", "S -3.19 -1.83 1.56", "S -3.17 -1.83 -1.56", "Mo -3.17 1.83 0.00", "S -1.59 0.92 1.56", "S -1.58 0.92 -1.55"], "top_of_the_path": ["Ni 0.00 0.00 0.00", "Mo 3.21 1.85 0.00", "Mo 0.00 2.19 0.00", "S 1.61 0.93 1.52", "S 1.61 0.93 -1.52", "S 0.00 3.85 1.63", "S 0.00 3.85 -1.63", "Mo 1.58 4.66 0.00", "Mo -3.24 -3.70 0.00", "S -1.60 -4.58 1.56", "S -1.60 -4.58 -1.56", "Mo 0.00 -3.71 0.00", "S 1.60 -4.58 -1.56", "Mo -1.90 -1.10 0.00", "S 0.00 -1.86 1.52", "S 0.00 -1.86 -1.52", "Mo 3.24 -3.70 0.00", "Mo 1.90 -1.10 0.00", "S 3.34 -1.93 1.63", "S 3.34 -1.93 -1.63", "S -3.34 -1.93 1.63", "S -3.34 -1.93 -1.63", "Mo -3.21 1.85 0.00", "S -1.61 0.93 1.52", "S -1.61 0.93 -1.52"]}, "run_times": ["relaxation with r²SCAN+rVV10 in our DFT code (3 atoms): 6 s on 8 vCPUs (AMD EPYC).", "starting structures, relaxed by the learned potential PET-MAD-S 1.6 (81 atoms): 48 s on 4 vCPUs (AMD EPYC).", "r²SCAN+rVV10 relaxations in our DFT code, with searches for lower electronic states, 7 runs (81 to 82 atoms): 88 to 591 s each on 16 vCPUs (AMD EPYC).", "a search for resting places and paths, by the learned potential PET-MAD-S 1.6 (82 atoms): 896 s on 8 vCPUs (Intel Xeon).", "r²SCAN+rVV10 climbing elastic band in our DFT code, with a search for lower electronic states at its top, 3 runs (82 atoms): 266 to 2,382 s each on 16 vCPUs (AMD EPYC).", "single points in our DFT code, with searches for lower electronic states, by r²SCAN+rVV10, rev-vdW-DF2, RPBE, 4 runs (1 to 82 atoms): 107 to 449 s each on 16 vCPUs (AMD EPYC).", "HSE06+rVV10 single point in our DFT code, started from r²SCAN+rVV10's, with searches for lower electronic states, 4 runs (1 to 82 atoms): 30 to 63 s each on one H200.", "single points in our DFT code, with searches for lower electronic states, by r²SCAN+rVV10 (81 atoms): 190 s on 16 vCPUs (AMD EPYC).", "r²SCAN+rVV10 relaxation of the solid metal in our DFT code (1 atoms): 8 s on 8 vCPUs (AMD EPYC)."]}